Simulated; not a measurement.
{"formula": "Tl2CuHgBr5", "space_group": "Cmc2_1", "property": "orbital make-up of the electronic states", "method": {"name": "r²SCAN+rVV10, with Löwdin's projections of the states", "program": "our DFT code", "known_error": "In our tests on 61 crystals, our DFT code and VASP agreed within 0.05 eV on a centre and 1 point on a share nine times in ten, but another choice of orbitals often changes a share by 10 to 60% of itself, and typically moves a centre by 0.1 eV, or by 0.3 for an early metal's d and 0.7 for a metal's p."}, "notes": ["Our DFT code projects the states on free atoms' orbitals, made orthogonal by Löwdin's method, and our own script averages over energy, so counts and shares are approximate.", "A shell's centre is the mean energy of the middle 80% of its filled states, over all its element's atoms, and its marks are the means around their 10% and 90% points. Its count includes its share of the bonds, so a formally empty shell has one too.", "Energies are from the valence-band top, and states are counted down to −12 eV, or −17 for Tl 6s, Tl 6p, Hg 5d and Br 4p. A shell may have gaps between its marks, so its centre is a mean and needn't be a level. Weight in a distant band can pull a mark far out, and the centre too.", "The shares of the highest filled and the lowest empty state are means over any states that are degenerate with them. Those within 0.3 eV can differ, since a flatter band nearby can outweigh that state.", "These states are calculated without spin–orbit coupling, which would split Br 4p, Hg 5d and Tl 6p.", "The remaining notes are on the crystal's structure and ground state.", "r²SCAN binds monovalent Cu in halides too weakly against divalent Cu and the metal, by 0.3 to 0.5 eV for each Cu atom in our tests against measurement. So it makes the real CuCl, CuBr and CuI unstable, and halides with less Cu too stable.", "r²SCAN+rVV10 puts Cu's and Ag's filled d levels too high, so such a compound's gap is typically 1 to 2 eV too narrow, and can close."], "caution": "Some of these results are doubtful; see the notes after them.", "values": {"filled_shells": {"Tl 6s": {"electrons_per_atom": 2.0, "centre_eV": -4.53, "lower_mark_eV": -6.1, "upper_mark_eV": -1.6}, "Tl 6p": {"electrons_per_atom": 0.9, "centre_eV": null, "lower_mark_eV": null, "upper_mark_eV": -2.1}, "Cu 3d": {"electrons_per_atom": 9.8, "centre_eV": -0.8, "lower_mark_eV": -2.8, "upper_mark_eV": -0.2}, "Hg 5d": {"electrons_per_atom": 10.0, "centre_eV": -7.09, "lower_mark_eV": -7.3, "upper_mark_eV": -5.9}, "Br 4p": {"electrons_per_atom": 5.4, "centre_eV": -3.23, "lower_mark_eV": -5.3, "upper_mark_eV": -1.6}}, "shares_within_0.3_eV_of_the_valence_band_top_percent": {"Cu 3d": 73, "Br 4p": 24, "Tl 6p": 1, "the rest": 2}, "shares_within_0.3_eV_of_the_conduction_band_bottom_percent": {"Br 4p": 35, "Tl 6p": 9, "Cu 3d": 2, "Tl 6s": 1, "the rest": 53}, "shares_of_the_highest_filled_state_percent": {"Cu 3d": 72, "Br 4p": 27, "the rest": 1}, "shares_of_the_lowest_empty_state_percent": {"Br 4p": 32, "Tl 6p": 14, "Cu 3d": 4, "Tl 6s": 1, "the rest": 49}}, "structure": {"cell": {"a": 4.209, "b": 18.521, "c": 13.49}, "sites": [["Tl", "4a", 0, 0.1166, 0], ["Tl", "4a", 0, 0.1275, 0.3708], ["Cu", "4a", 0, 0.4476, 0.2839], ["Hg", "4a", 0, 0.2036, 0.674], ["Br", "4a", 0, 0.0512, 0.6885], ["Br", "4a", 0, 0.297, 0.034], ["Br", "4a", 0, 0.3102, 0.3231], ["Br", "4a", 0, 0.3511, 0.6843], ["Br", "4a", 0, 0.4928, 0.9392]], "relaxed_in": "r²SCAN+rVV10", "starting_structure": "a calculated one from the Alexandria database"}, "ground_state": {"method": "r²SCAN+rVV10", "program": "our DFT code", "energy_above_hull_meV_per_atom": 21, "magnetic_order": "none"}, "notes_on_the_results": {"notes": ["Part of Tl 6p lies far down, among the s bands, which pull its lower mark down to −15.5 eV, and can pull its centre too, which comes out at −5.68 eV, so neither is given as a value.", "The rest of the states lies in shells that aren't named, such as most elements' outer s, or in no orbital, as between the atoms. At the conduction-band bottom it is so large that the named shells are a poor description. Most metals' empty p shells aren't projected on, so their neighbours' counts and shares take in part of that weight."]}, "run_times": {"this_property": ["Our DFT code, r²SCAN+rVV10 single point with density of states (18 atoms, 147 k-points, 980-point k-mesh for the density of states): 5.5 min on 16 vCPUs (Intel Xeon)."]}}